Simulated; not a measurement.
{"formula": "ScAm2TaO6", "space_group": "P2_1/c", "property": "orbital make-up of the electronic states", "method": {"name": "r²SCAN, with Löwdin's projections of the states", "program": "our DFT code", "known_error": "In our tests on 61 crystals, our DFT code and VASP agreed within 0.05 eV on a centre and 1 point on a share nine times in ten, but another choice of orbitals often changes a share by 10 to 60% of itself, and typically moves a centre by 0.1 eV, or by 0.3 for an early metal's d and 0.7 for a metal's p."}, "notes": ["Our DFT code projects the states on free atoms' orbitals, made orthogonal by Löwdin's method, and our own script averages over energy, so counts and shares are approximate.", "A shell's centre is the mean energy of the middle 80% of its filled states, over all its element's atoms, and its marks are the means around their 10% and 90% points. Its count includes its share of the bonds, so a formally empty shell has one too.", "What a shell has below the lowest energy that is counted, as in the 2s bands of N, O and F, is left out, so its count can be short.", "Energies are from the valence-band top, and states are counted down to −12 eV. A shell may have gaps between its marks, so its centre is a mean and needn't be a level. Weight in a distant band can pull a mark far out, and the centre too.", "In reality the 5f states of Am are much changed by spin–orbit coupling and by correlation, which are left out, so their figures are only a rough guide.", "The shares of the highest filled and the lowest empty state are means over any states that are degenerate with them. Those within 0.3 eV can differ, since a flatter band nearby can outweigh that state.", "The rest of the states lies in shells that aren't named, such as most elements' outer s, or in no orbital, as between the atoms. Most metals' empty p shells aren't projected on, so their neighbours' counts and shares take in part of that weight.", "The d shells of Sc and Am are wide enough to take in part of the neighbours' states, so their weight in the filled states can be too high.", "These states are calculated without spin–orbit coupling, which would split Ta 5d, and could mix or swap the make-up of the band edges.", "The remaining notes are on the crystal's structure and ground state.", "Rough estimates, from structures that learned potentials relaxed, put some other structures of this formula higher, and DFT didn't calculate them.", "Nearly all the compounds of Am from which the hull is built are copies of like elements' compounds, so a missing competing phase is likelier than usual.", "A partly filled 5f shell has several states in r²SCAN, and a calculation can end in one that is up to 0.1 eV per atom above the lowest, with another gap and another ranking of the magnetic orders. In our tests against measurement, r²SCAN bound trivalent americium too weakly, by about 0.8 eV for each Am atom, and tetravalent by 0.4. So it can make americium divalent where it really isn't.", "The ground state's moments on americium are the spins alone, without the orbital moments that spin–orbit coupling brings. In trivalent americium, the usual kind, the orbital moment cancels the spin, so americium may really have no moment.", "r²SCAN puts the filled 5f levels of americium too high and the empty ones too low, so the real gap may be much wider than r²SCAN's, as it was by 1.5 to 2 eV in our tests of three dioxides.", "With spin–orbit coupling a gap in r²SCAN is usually too narrow, so it needn't be nearer the real one than the gap without.", "r²SCAN can choose the wrong magnetic order, or give one to a crystal that really has none."], "structure": {"cell": {"a": 5.676, "b": 5.73, "c": 9.826, "beta": 125.2}, "sites": [["Sc", "2a", 0, 0, 0], ["Am", "4e", 0.2613, 0.0387, 0.7497], ["Ta", "2d", 0.5, 0, 0.5], ["O", "4e", 0.178, 0.016, 0.2568], ["O", "4e", 0.2668, 0.7136, 0.0411], ["O", "4e", 0.3318, 0.2258, 0.0437]], "relaxed_in": "r²SCAN", "starting_structure": "a guess, made by putting other elements into another crystal's structure, with its cell estimated from like compounds, by learned potentials and a fit to DFT's volumes"}, "values": {"filled_shells": {"Sc 3d": {"electrons_per_atom": 1.2, "centre_eV": -5.98, "lower_mark_eV": -7.6, "upper_mark_eV": -2.1}, "Am 6d": {"electrons_per_atom": 0.9, "centre_eV": -6.01, "lower_mark_eV": -7.6, "upper_mark_eV": -3.1}, "Am 5f": {"electrons_per_atom": 6.8, "centre_eV": -0.26, "lower_mark_eV": -0.7, "upper_mark_eV": -0.1}, "Ta 5d": {"electrons_per_atom": 2.4, "centre_eV": -6.96, "lower_mark_eV": -7.8, "upper_mark_eV": -3.0}, "O 2p": {"electrons_per_atom": 4.9, "centre_eV": -5.72, "lower_mark_eV": -7.5, "upper_mark_eV": -4.4}}, "shares_within_0.3_eV_of_the_valence_band_top_percent": {"Am 5f": 95, "O 2p": 2, "Am 6d": 1, "Ta 5d": 1, "Sc 3d": 1, "the rest": 1}, "shares_within_0.3_eV_of_the_conduction_band_bottom_percent": {"Ta 5d": 42, "Sc 3d": 29, "Am 5f": 14, "Am 6d": 7, "O 2p": 6, "the rest": 2}, "shares_of_the_highest_filled_state_percent": {"Am 5f": 91, "O 2p": 6, "Am 6d": 2, "the rest": 1}, "shares_of_the_lowest_empty_state_percent": {"Ta 5d": 41, "Sc 3d": 30, "Am 5f": 14, "Am 6d": 8, "O 2p": 5, "the rest": 2}}, "ground_state": {"method": "r²SCAN", "program": "our DFT code", "energy_above_hull_meV_per_atom": 0, "magnetic_order": "antiferromagnetic"}, "run_times": {"this_property": ["Our DFT code, r²SCAN single point with density of states (20 atoms, 100 k-points, 700-point k-mesh for the density of states, spin-polarised): 5.5 min on 16 vCPUs (Intel Xeon)."]}}